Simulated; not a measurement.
{"formula": "LaRuSbO6", "space_group": "P312", "property": "infrared spectrum", "method": {"name": "r²SCAN, from the harmonic vibrations at Γ and the Born charges, with those charges from Berry phases, and with the electronic permittivity in HSE06", "program": "dft", "known_error": "In our tests of r²SCAN on 200 measured infrared and Raman lines of 41 crystals, half of the frequencies were within 1.6% and nine in ten within 7%, soft ones worst, but no intensity was compared with a measurement; none of those tests was on a magnet."}, "notes": ["By symmetry, the optical modes are 3A1, seen in Raman spectra alone; 5A2, seen in infrared spectra alone; and 8E, seen in both Raman and infrared spectra.", "Only a few kinds of bond are examined in naming a mode's motion, so it may also stretch others.", "The lines are at their harmonic, transverse frequencies, and a negative one is imaginary. Stability away from Γ wasn't calculated. Intensities are areas, averaged over directions and for a mole of the formula as it's written. A relative one has the largest as 100, and is null where symmetry forbids the line. Brackets give the direction of the field that is absorbed. Only the main shares of the kinetic energy are given.", "The values leave out spin–orbit coupling.", "The remaining notes are on the crystal's structure and ground state.", "The magnetic orders were compared without spin–orbit coupling, which is strong on Ru, and can change which is lowest.", "r²SCAN can choose the wrong magnetic order, or give one to a crystal that really has none."], "caution": "The crystal's structure or ground state is in some doubt; see the notes after the results.", "structure": {"cell": {"a": 5.273, "c": 5.182}, "sites": [["La", "1a", 0, 0, 0], ["Ru", "1d", "1/3", "2/3", 0.5], ["Sb", "1f", "2/3", "1/3", 0.5], ["O", "6l", -0.0008, 0.3709, 0.2879]], "relaxed_in": "r²SCAN", "starting_structure": "a calculated one, made by putting other elements into a structure from the Materials Project or the Crystallography Open Database and relaxing it with the learned potential PET-OMat"}, "values": {"infrared_active_lines": 13, "strongest_line_cm-1": null}, "ground_state": {"method": "r²SCAN", "program": "dft", "energy_above_hull_meV_per_atom": 37, "magnetic_order": "antiferromagnetic"}, "notes_on_the_results": {"notes": ["In our tests HSE06's electronic permittivity was 5% below the measured one in MnO, and 7 to 25% below PBEsol+U's in four oxides. In r²SCAN the least direct gap is only 0.28 eV, under our limit of 0.3 eV, below which the response to a field may not be converged. So the spectrum's numbers are only as calculated, and the instability is unsure too. None but the number of lines counts as a value.", "The Born charges, as means over directions and each element's atoms, are 4.45 for La, 2.81 for Ru, 5.10 for Sb and −2.06 for O. A line's dipole needn't follow from the mean Born charges, since their principal values run from 2.69 to 6.31 for Sb and from −2.87 to −0.97 for O.", "An imaginary frequency means that in r²SCAN the crystal would distort along that vibration. Moving the atoms along the vibration at 281i cm⁻¹ would lower the space group to C2, or further, depending on how its components are combined.", "The highest longitudinal wave lies at 706 cm⁻¹.", "The remaining notes are on the crystal's structure and ground state.", "Without a U, the gap in r²SCAN of a compound with moments on an open d shell can be several times too narrow."]}, "run_times": {"this_property": ["r²SCAN finite-difference Γ-point phonons with their ground state (18 atoms, 196 k-points, spin-polarised): 8.0 min on 16 vCPUs (AMD EPYC).", "r²SCAN single point with Berry-phase polarisation, 10 runs (18 atoms, 196 k-points, spin-polarised): 11 to 69 s each on 16 vCPUs (AMD EPYC), summing to 9.8 min.", "HSE06 single point (18 atoms, 48 k-points, spin-polarised): 46 s on 16 vCPUs (AMD EPYC).", "HSE06 DFPT permittivity and Born charges with their ground state (18 atoms, 48 k-points, further k-points of its own for the field's response, spin-polarised): 5.3 min on 32 vCPUs (AMD EPYC).", "Together these used 7.8 vCPU-hours."]}}